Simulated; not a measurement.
{"formula": "Hf3RhCu2", "space_group": "Cmmm", "property": "optical response and colour of a metal", "method": {"name": "r²SCAN", "program": "dft", "known_error": "In our tests on 21 metals, its reflectance near 633 nm missed the measured one by 4 percentage points in the median, but by 19 to 28 in copper, TiN and AuAl₂, and in an earlier test by 38 in VN."}, "notes": ["The spectrum is that of independent particles, without local fields or spin–orbit coupling. The free electrons' damping isn't calculated, but taken as 0.1 eV. The transitions between bands are smeared by 0.1 eV, and their lifetimes, which would smooth peaks and dips, are left out.", "A reflectance is a flat surface's at normal incidence, and the colour is that of its mirror reflection in daylight. They and ε are means over polarisations. The film is free-standing and has that mean ε, and the sunlight is AM1.5G. The sphere is far smaller than the wavelength, and a value for a range is a mean over photon energy.", "r²SCAN puts the filled d bands of Cu too high, so any transitions from them begin too low, in a true metal by some tenths of an eV.", "The lowest plasmon is taken as the first energy at which ε₁ rises through zero with an ε₂ under 2, or under 5 if that zero is sharp. The strongest peak of energy loss can lie far higher. Over 8 eV ε₁ often grazes zero, so the plasmon can be many eV wide, and another zero could have counted. Its energy hasn't been tested against measurement."], "structure": {"cell": {"a": 4.537, "b": 13.584, "c": 3.283}, "sites": [["Hf", "2a", 0, 0, 0], ["Hf", "4i", 0, 0.3331, 0], ["Rh", "2c", 0.5, 0, 0.5], ["Cu", "4j", 0, 0.1683, 0.5]], "relaxed_in": "r²SCAN", "starting_structure": "a calculated one from the Alexandria database"}, "values": {"unscreened_plasma_energy_of_free_electrons_eV": 4.22, "least_unscreened_plasma_energy_over_polarisations_eV": 3.46, "polarisation_of_plasmon_and_onset": "along c", "lowest_plasmon_eV": 14.14, "interband_onset_eV": null, "reflectance_percent": {"450 nm": 38, "550 nm": 54, "633 nm": 59, "650 nm": 60}, "permittivity_at_633_nm": {"ε1": -6.6, "ε2": 15}, "interband_ε2": {"0.5 eV": 63, "0.75 eV": 64, "1 eV": 53, "1.25 eV": 28, "1.5 eV": 22, "2 eV": 14, "3 eV": 8.5, "5 eV": 11}, "plasmonic_quality_−ε1/ε2_at_633_nm": 0.44, "colour_CIELAB": {"L*": 78, "a*": 1, "b*": 16, "C*": 16}, "sunlight_absorbed_by_an_opaque_piece_percent": 39, "daylight_through_a_10_nm_film_percent": 35, "width_of_hyperbolic_range_eV": 0.0, "absorption_of_a_small_sphere_in_water_um2_per_um3": {"400 to 700 nm": 23, "700 to 1350 nm": 5.0}, "mean_interband_ε2_from_800_to_2500_nm": 45}, "ground_state": {"method": "r²SCAN", "program": "dft", "energy_above_hull_meV_per_atom": 56, "magnetic_order": "none"}, "notes_on_the_results": {"notes": ["The free electrons' plasma energy is 4.22 eV (4.0 along a, 3.5 along b and 5.1 along c). The plasmon is given for light polarised along c, where the crystal conducts best. That polarisation's ε₁ first rises through zero at 2.57 eV, but with an ε₂ of 8.7 that is too damped to count as a plasmon. The lowest zero that is sharp, or has little loss, is the plasmon at 14.14 eV.", "Up to 8 eV, the mean ε₂ of the transitions between bands has a local peak of 12 at 4.6 eV. For light polarised along c, the ε₂ of the transitions between bands is already over 1 at 0.3 eV, the lowest energy that is looked at, so no onset is given. A clear window, in which it stays under 1 just above the plasmon, is looked for only where the plasmon lies under 5 eV.", "At 633 nm, depending on the polarisation, it reflects 61% along a, 61% along b and 56% along c, a contrast of 5 points.", "Between 0.5 and 5 eV, a small sphere of it in water absorbs with its most prominent peak at 2.54 eV, where its cross-section for each volume is 28 μm² per μm³ and ε is −1.8 + 8.9i for the polarisation that absorbs most. By 5 eV that cross-section has risen further, to 45. The sphere's plasmon needs ε₁ near −3.5 and a small ε₂.", "From 4.74 eV to 5.26 eV, ε₁ is negative for one polarisation and positive for another, and that is the widest of several such stretches. But to count as hyperbolic it has to be larger in size than ε₂ in both, and no such range is 0.05 eV wide. Within that stretch it comes nearest at 4.90 eV, where ε is −0.91 + 11i along a, 0.73 + 11i along b and 0.92 + 12i along c."]}, "run_times": {"this_property": ["r²SCAN single point with independent-particle optics (6 atoms, 560 k-points, 140-point k-mesh for the optics, 120 bands, k·p interpolation between the k-points): 84 s on 4 vCPUs (Intel Xeon)."]}}